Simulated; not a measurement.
{"formula": "Ba2PdNbO6", "space_group": "Fm-3m", "property": "optical response and colour of a metal", "method": {"name": "r²SCAN", "program": "dft", "known_error": "In our tests on 21 metals, its reflectance near 633 nm missed the measured one by 4 percentage points in the median, but by 19 to 28 in copper, TiN and AuAl₂, and in an earlier test by 38 in VN."}, "notes": ["The spectrum is that of independent particles, without local fields or spin–orbit coupling. The free electrons' damping isn't calculated, but taken as 0.1 eV. The transitions between bands are smeared by 0.1 eV, and their lifetimes, which would smooth peaks and dips, are left out.", "A reflectance is a flat surface's at normal incidence, and the colour is that of its mirror reflection in daylight. They and ε are means over polarisations. The film is free-standing and has that mean ε, and the sunlight is AM1.5G. The sphere is far smaller than the wavelength, and a value for a range is a mean over photon energy.", "These are the figures of the magnetic order that is given, and can change much with that order. The plasma energy and colour can be far off if the moments are false.", "The lowest plasmon is taken as the first energy at which ε₁ rises through zero with an ε₂ under 2, or under 5 if that zero is sharp. The strongest peak of energy loss can lie far higher.", "The remaining notes are on the crystal's structure and ground state.", "Without a U, r²SCAN can turn an insulating oxide or halide with moments into a metal.", "r²SCAN can give a metal moments that are too large, or that the real one lacks, and can choose the wrong order."], "caution": "The crystal's structure or ground state is in some doubt; see the notes after the results.", "structure": {"cell": {"a": 8.189}, "sites": [["Ba", "8c", 0.25, 0.25, 0.25], ["Pd", "4a", 0, 0, 0], ["Nb", "4b", 0.5, 0.5, 0.5], ["O", "24e", 0.2576, 0, 0]], "relaxed_in": "r²SCAN", "starting_structure": "a calculated one from the Alexandria database"}, "values": {"unscreened_plasma_energy_of_free_electrons_eV": 2.69, "lowest_plasmon_eV": 1.35, "interband_onset_eV": null, "width_of_clear_window_above_plasmon_eV": 0.78, "reflectance_percent": {"450 nm": 18, "550 nm": 16, "633 nm": 12, "650 nm": 11}, "permittivity_at_633_nm": {"ε1": 4.1, "ε2": 0.68}, "interband_ε2": {"0.5 eV": 17, "0.75 eV": 9.8, "1 eV": 1.9, "1.25 eV": 0.3, "1.5 eV": 0.32, "2 eV": 0.62, "3 eV": 1.4, "5 eV": 5.9}, "colour_CIELAB": {"L*": 46, "a*": -5, "b*": -4, "C*": 7}, "sunlight_absorbed_by_an_opaque_piece_percent": 70, "daylight_through_a_10_nm_film_percent": 83, "width_of_hyperbolic_range_eV": null, "absorption_of_a_small_sphere_in_water_um2_per_um3": {"400 to 700 nm": 5.2, "700 to 1350 nm": 19}, "mean_interband_ε2_from_800_to_2500_nm": 4.9}, "ground_state": {"method": "r²SCAN", "program": "dft", "energy_above_hull_meV_per_atom": 45, "magnetic_order": "antiferromagnetic"}, "notes_on_the_results": {"notes": ["With the transitions between bands, the lowest plasmon lies at 1.35 eV, where the mean ε₁ rises through zero and ε₂, with the free electrons' part, is 0.53.", "Up to 8 eV, the mean ε₂ of the transitions between bands has local peaks of 18 at 0.4 eV, 2.3 at 2.8 eV, 8.4 at 4.4 eV and 8.5 at 5.5 eV. It is already over 1 at 0.3 eV, the lowest energy that is looked at, so no onset is given. But it falls under 1 higher up. Counting only energies below 5 eV, it stays there longest from 1.14 eV, and that stretch ends at 2.13 eV. It stays under 1 from the plasmon up to 2.13 eV, which is a clear window of 0.78 eV.", "Between 0.5 and 5 eV, a small sphere of it in water absorbs with its most prominent peak at 1.15 eV, where its cross-section for each volume is 92 μm² per μm³ and ε is −3.2 + 1.1i for the polarisation that absorbs most. The sphere's plasmon needs ε₁ near −3.5 and a small ε₂.", "The order of its spins splits polarisations that the structure makes alike, so its contrast between polarisations and any hyperbolic range may owe something to that order, and aren't given as values.", "The remaining notes are on the crystal's structure and ground state.", "The Pd ions lie on a symmetry axis and, by a rough count from the net moment, may have their d level partly filled, and no run started from a Jahn–Teller distortion that alternates from ion to ion. So r²SCAN could have missed a gap that needs such a distortion, or an order of the orbitals or charges."]}, "run_times": {"this_property": ["r²SCAN single point with independent-particle optics (20 atoms, 432 k-points, 214 bands, k·p interpolation between the k-points, spin-polarised): 2.0 min on 16 vCPUs (AMD EPYC)."]}}